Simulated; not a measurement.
{"formula": "V2PdPt3", "space_group": "Pmm2", "property": "a calculation that gave no result", "of": {"calculation": "magnetocrystalline anisotropy", "settings": {"functional": "r2SCAN", "self-consistent": false}}, "method": {"name": "magnetocrystalline anisotropy, for the crystal as relaxed in r²SCAN", "program": "dft"}, "notes": ["The remaining notes are on the crystal's structure and ground state.", "r²SCAN can give a metal moments that are too large, or that the real one lacks, and can choose the wrong order."], "structure": {"cell": {"a": 2.731, "b": 3.822, "c": 8.335}, "sites": [["V", "1a", 0, 0, 0], ["V", "1d", 0.5, 0.5, 0.4995], ["Pd", "1a", 0, 0, 0.6648], ["Pt", "1a", 0, 0, 0.3422], ["Pt", "1d", 0.5, 0.5, 0.1624], ["Pt", "1d", 0.5, 0.5, 0.836]], "relaxed_in": "r²SCAN", "starting_structure": "a calculated one from the Open Quantum Materials Database"}, "ground_state": {"method": "r²SCAN", "program": "dft", "energy_above_hull_meV_per_atom": 5, "magnetic_order": "antiferromagnetic"}, "notes_on_the_results": {"notes": ["The anisotropy is not settled, since spin–orbit coupling cants the spins or mixes the levels too strongly for second variation to hold. Second variation gives K = 0.310 MJ/m³, which isn't given as a value. Spin–orbit coupling is added to the collinear state by second variation. In r²SCAN the spin moments within atomic spheres are V1 ±1.18, V2 ±1.22, Pd ±0.06, Pt1 ±0.06, Pt2 ±0.07, Pt3 ±0.07 μB. The finest k-mesh has 6,912 points, with 103 empty bands and a smearing of 0.1 eV."]}, "run_times": {"this_calculation": ["r²SCAN single point with force-theorem magnetic anisotropy, 2 runs (12 atoms, 256 k-points, spin-polarised): 3.0 min and 9.0 min (2,048-point k-mesh for the non-self-consistent bands) on 16 vCPUs (AMD EPYC).", "r²SCAN single point with force-theorem magnetic anisotropy (12 atoms, 256 k-points, 6,912-point k-mesh for the non-self-consistent bands, spin-polarised): 14 min on 32 vCPUs (AMD EPYC).", "pymatgen, Ewald sums of magnetic dipoles: 1 s on 4 vCPUs (AMD EPYC).", "Together these used 11 vCPU-hours."]}}